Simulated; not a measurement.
{"material": "amorphous Sc₀.₇Nb₀.₃O₁.₈ on Si", "family": "amorphous insulators on silicon, germanium and other cubic channels", "design": {"channel": "Si", "host": "Sc", "guest": "Nb", "share": 0.3, "nitrogen": 0}, "what": "one cell of amorphous Sc₀.₇Nb₀.₃O₁.₈", "formula": "Nb11Sc25O65", "method": "Quenched from the melt with the learned potential PET-MAD, which also gave the vibrations, and relaxed with its cell in r²SCAN (our DFT code). The gap with vibrations is from one snapshot, so its difference from the gap at rest is noisy. A gap is at Γ. It passes over one filled level for every 20 anions, and up to as many empty ones that are spread over fewer than ten atoms. Our DFT code is version 0.2.0, and VASP is version 6.6.1, in our patched build r10. PET-MAD gives forces in two ways, as the gradient of its energy and by a quicker direct prediction, which needn't agree with it. This cell was quenched with the gradient, and the glasses in the method's own check against measurements with the direct forces. The optical permittivity is from r²SCAN in VASP.", "check_against_measurements": {"summary": "This method failed its check, against internal photoemission from one group on 12 channels and photoemission from seven groups on silicon. Between channels, a change in the insulator's conduction edge over the channel's valence edge was 0.68 eV off (root mean square), where 0.5 was allowed and predicting no change gives 0.70. A change of insulator was 0.69 eV off for electrons, against 0.64, and 0.87 for holes, against 0.92. Without silica, both were about twice as far off as predicting no change. Against internal photoemission, the conduction edges of insulators other than silica lay 0.5 eV too low on silicon, on average, and 0.5 eV too high on germanium. Barriers for holes were 0.7 eV too high on average, and Al₂O₃'s and HfO₂'s on silicon 0.9 to 2.3 eV too high. Nine of the alloy channels weren't compared, SiGe among them. The channel's gap, which the barrier for electrons subtracts, is unchecked, as are the density, the permittivity and the bonds.", "properties": {}}, "caveats": ["By our own rule, a cell is partly crystallised if its cations' strongest Bragg peak is over half a perfect crystal's. Glassy ones have 0.15 to 0.4 of it, and some lie between.", "The hybrid's gaps of these glasses can miss those of real films by about 2 eV either way. Silica's is 9.9 eV against a measured 8.9 (Afanas'ev and Stesmans, 2000)."], "quench_ps": 13.8, "partly_crystallised": false, "density_g_cm3": 3.993, "optical_permittivity_zz": 4.36, "gap_ev": {"r2scan": 3.833, "hse06": 4.929, "dielectric_dependent_pbe0": 5.505, "dielectric_dependent_pbe0_with_vibrations": 5.409}, "cations": {"Nb": {"anions_around": 5.545, "median_bond_angstrom": 1.948}, "Sc": {"anions_around": 5.76, "median_bond_angstrom": 2.095}}, "largest_force_left_ev_angstrom": 0.026, "structure_from_learned_potential": {"lattice_angstrom": [[10.982, 0.0, 0.0], [0.0, 10.982, 0.0], [0.0, 0.0, 10.982]], "sites_fractional": [["O", 0.0351, 0.0997, 0.9822], ["O", 0.6958, 0.2711, 0.6255], ["O", 0.8987, 0.2374, 0.7397], ["O", 0.6837, 0.7492, 0.2457], ["Sc", 0.516, 0.2765, 0.6174], ["O", 0.5777, 0.029, 0.8073], ["O", 0.8847, 0.7264, 0.4564], ["O", 0.9749, 0.0915, 0.4839], ["O", 0.3493, 0.4325, 0.2458], ["Nb", 0.3512, 0.3494, 0.8785], ["Nb", 0.9095, 0.8478, 0.8038], ["O", 0.1667, 0.1691, 0.1918], ["O", 0.2792, 0.751, 0.4256], ["Nb", 0.4293, 0.0525, 0.3865], ["O", 0.0033, 0.3865, 0.9431], ["O", 0.0852, 0.8472, 0.8843], ["Nb", 0.9843, 0.438, 0.1852], ["O", 0.8891, 0.3811, 0.5393], ["O", 0.7363, 0.0548, 0.0913], ["O", 0.3984, 0.6748, 0.1496], ["Sc", 0.0567, 0.2394, 0.8281], ["Sc", 0.0149, 0.4825, 0.6235], ["O", 0.3989, 0.6089, 0.6617], ["Sc", 0.2571, 0.5612, 0.1217], ["O", 0.1455, 0.1137, 0.7145], ["Sc", 0.548, 0.6243, 0.2535], ["Sc", 0.2287, 0.2231, 0.6041], ["Sc", 0.6943, 0.7317, 0.4568], ["O", 0.0938, 0.5959, 0.4989], ["O", 0.916, 0.8505, 0.1052], ["Sc", 0.284, 0.8328, 0.2601], ["O", 0.7171, 0.9031, 0.4707], ["O", 0.5323, 0.3613, 0.4652], ["Sc", 0.6411, 0.9402, 0.6439], ["Nb", 0.0377, 0.6959, 0.3802], ["O", 0.2973, 0.0067, 0.8845], ["Nb", 0.9799, 0.5468, 0.8989], ["Sc", 0.7524, 0.1682, 0.2512], ["Sc", 0.2675, 0.6632, 0.7884], ["Sc", 0.7567, 0.7034, 0.0725], ["O", 0.6502, 0.4686, 0.2924], ["Sc", 0.462, 0.9307, 0.9076], ["O", 0.5893, 0.0754, 0.3148], ["O", 0.0556, 0.377, 0.3282], ["Sc", 0.8974, 0.9132, 0.5224], ["Sc", 0.1795, 0.9409, 0.7558], ["Sc", 0.0844, 0.7852, 0.0582], ["Sc", 0.5903, 0.9283, 0.1743], ["O", 0.1532, 0.6942, 0.2231], ["O", 0.1885, 0.9207, 0.1223], ["O", 0.9487, 0.5836, 0.2732], ["O", 0.8477, 0.9753, 0.892], ["O", 0.379, 0.2041, 0.2967], ["O", 0.5109, 0.6751, 0.4246], ["O", 0.6964, 0.5636, 0.5669], ["O", 0.0138, 0.8948, 0.6698], ["O", 0.2654, 0.9975, 0.3586], ["O", 0.1193, 0.6152, 0.0017], ["O", 0.7205, 0.3031, 0.9386], ["O", 0.4054, 0.1492, 0.5359], ["Sc", 0.6111, 0.1534, 0.9764], ["Nb", 0.5753, 0.5893, 0.6905], ["O", 0.3468, 0.5175, 0.9332], ["O", 0.4736, 0.2754, 0.9529], ["Sc", 0.0892, 0.0575, 0.3417], ["O", 0.79, 0.0525, 0.6219], ["O", 0.3733, 0.7633, 0.8947], ["O", 0.2237, 0.257, 0.9347], ["O", 0.4522, 0.895, 0.2794], ["O", 0.4906, 0.032, 0.0549], ["O", 0.6025, 0.812, 0.0211], ["O", 0.6192, 0.2639, 0.1576], ["O", 0.8839, 0.7087, 0.9126], ["O", 0.8587, 0.3222, 0.1813], ["O", 0.1499, 0.4095, 0.1327], ["O", 0.7707, 0.2307, 0.4139], ["O", 0.5728, 0.7646, 0.6301], ["O", 0.3571, 0.3118, 0.7125], ["O", 0.5685, 0.4215, 0.74], ["Nb", 0.862, 0.1965, 0.5672], ["Sc", 0.2176, 0.0783, 0.0284], ["O", 0.8641, 0.5363, 0.0611], ["O", 0.9289, 0.0771, 0.2259], ["O", 0.6204, 0.6378, 0.8408], ["O", 0.8772, 0.5024, 0.7636], ["Sc", 0.7592, 0.3595, 0.7743], ["O", 0.622, 0.5697, 0.0794], ["Sc", 0.7158, 0.4081, 0.4621], ["Nb", 0.9066, 0.0164, 0.0656], ["Sc", 0.5053, 0.3364, 0.2874], ["Nb", 0.3985, 0.7659, 0.541], ["O", 0.7908, 0.8222, 0.6876], ["O", 0.2778, 0.8089, 0.6714], ["O", 0.4605, 0.9277, 0.5253], ["O", 0.1805, 0.222, 0.4282], ["Nb", 0.2179, 0.3032, 0.2783], ["O", 0.0949, 0.5896, 0.7689], ["O", 0.1185, 0.3489, 0.6836], ["Sc", 0.7152, 0.4092, 0.0919], ["Sc", 0.4946, 0.6612, 0.9797], ["O", 0.0472, 0.8755, 0.384]]}, "structure_after_r2scan": {"lattice_angstrom": [[10.994, -0.125, 0.536], [-0.125, 11.089, 0.143], [0.536, 0.143, 10.897]], "sites_fractional": [["O", 0.025, 0.116, 0.9855], ["O", 0.6998, 0.2646, 0.6393], ["O", 0.8985, 0.2321, 0.7447], ["O", 0.6664, 0.7444, 0.2503], ["Sc", 0.5207, 0.2154, 0.6391], ["O", 0.5386, 0.0415, 0.7302], ["O", 0.8732, 0.7103, 0.4536], ["O", 0.9897, 0.0918, 0.4763], ["O", 0.3792, 0.4436, 0.2513], ["Nb", 0.3686, 0.3575, 0.8757], ["Nb", 0.9005, 0.8492, 0.8002], ["O", 0.192, 0.1728, 0.192], ["O", 0.2812, 0.7528, 0.4309], ["Nb", 0.4161, 0.0492, 0.3826], ["O", 0.0214, 0.4016, 0.975], ["O", 0.0689, 0.874, 0.8904], ["Nb", 0.9922, 0.4129, 0.1752], ["O", 0.8937, 0.3797, 0.551], ["O", 0.7334, 0.0594, 0.0957], ["O", 0.408, 0.6809, 0.144], ["Sc", 0.0538, 0.2479, 0.8318], ["Sc", 0.0236, 0.4793, 0.6261], ["O", 0.388, 0.6053, 0.6707], ["Sc", 0.2642, 0.5839, 0.1063], ["O", 0.136, 0.1238, 0.7157], ["Sc", 0.5252, 0.6049, 0.2545], ["Sc", 0.2383, 0.2377, 0.6049], ["Sc", 0.6852, 0.7219, 0.4403], ["O", 0.0919, 0.5952, 0.4891], ["O", 0.9064, 0.8447, 0.1072], ["Sc", 0.2538, 0.849, 0.2777], ["O", 0.733, 0.8945, 0.4544], ["O", 0.5475, 0.3234, 0.4858], ["Sc", 0.6372, 0.9275, 0.6161], ["Nb", 0.0245, 0.6792, 0.3716], ["O", 0.2846, 0.0151, 0.88], ["Nb", 0.9872, 0.5544, 0.9033], ["Sc", 0.753, 0.1569, 0.2634], ["Sc", 0.2683, 0.6703, 0.8117], ["Sc", 0.7635, 0.7032, 0.0858], ["O", 0.6523, 0.4653, 0.3], ["Sc", 0.4477, 0.9536, 0.8779], ["O", 0.5856, 0.0623, 0.3124], ["O", 0.0449, 0.3122, 0.297], ["Sc", 0.9027, 0.907, 0.5169], ["Sc", 0.1735, 0.9519, 0.7485], ["Sc", 0.0842, 0.8016, 0.0591], ["Sc", 0.5837, 0.9214, 0.1612], ["O", 0.1507, 0.7039, 0.2142], ["O", 0.1592, 0.9447, 0.1365], ["O", 0.9625, 0.5472, 0.2799], ["O", 0.8426, 0.9768, 0.8925], ["O", 0.3831, 0.2042, 0.2954], ["O", 0.5008, 0.6549, 0.4298], ["O", 0.6873, 0.549, 0.5626], ["O", 0.0158, 0.8909, 0.6633], ["O", 0.2439, 0.0093, 0.3742], ["O", 0.1385, 0.6421, 0.9832], ["O", 0.7146, 0.3168, 0.9487], ["O", 0.3886, 0.1325, 0.536], ["Sc", 0.6025, 0.1816, 0.0232], ["Nb", 0.5614, 0.5744, 0.6883], ["O", 0.3521, 0.5241, 0.9279], ["O", 0.4564, 0.2756, 0.9784], ["Sc", 0.0787, 0.0521, 0.3089], ["O", 0.7909, 0.0458, 0.6148], ["O", 0.3915, 0.7762, 0.8973], ["O", 0.2229, 0.2713, 0.9262], ["O", 0.4238, 0.9114, 0.2575], ["O", 0.5056, 0.0241, 0.0284], ["O", 0.6363, 0.81, 0.0167], ["O", 0.6212, 0.2646, 0.1786], ["O", 0.8871, 0.7053, 0.9066], ["O", 0.8534, 0.3122, 0.1744], ["O", 0.1763, 0.4298, 0.147], ["O", 0.7878, 0.2238, 0.4199], ["O", 0.5714, 0.7539, 0.6161], ["O", 0.3652, 0.2856, 0.7177], ["O", 0.5454, 0.4121, 0.7597], ["Nb", 0.8717, 0.1909, 0.5708], ["Sc", 0.2055, 0.1006, 0.0232], ["O", 0.8715, 0.543, 0.0729], ["O", 0.9165, 0.0641, 0.2235], ["O", 0.6235, 0.6299, 0.8228], ["O", 0.8924, 0.4883, 0.7834], ["Sc", 0.76, 0.3575, 0.7751], ["O", 0.6251, 0.571, 0.0801], ["Sc", 0.721, 0.3923, 0.4703], ["Nb", 0.8979, 0.011, 0.0587], ["Sc", 0.509, 0.3362, 0.3156], ["Nb", 0.394, 0.7576, 0.5418], ["O", 0.7863, 0.8282, 0.6897], ["O", 0.2811, 0.8126, 0.6847], ["O", 0.4641, 0.9145, 0.5035], ["O", 0.2156, 0.3226, 0.4422], ["Nb", 0.2371, 0.3167, 0.2757], ["O", 0.1002, 0.5971, 0.763], ["O", 0.1267, 0.3592, 0.6939], ["Sc", 0.7203, 0.4191, 0.1069], ["Sc", 0.519, 0.6805, 0.9759], ["O", 0.0469, 0.862, 0.3714]]}, "run_times": ["r²SCAN and HSE06 on the channel's crystal in our DFT code (8 atoms): 26 s on 16 vCPUs (Intel Xeon).", "melt and quench of the insulator on the channel with PET-MAD, 10 runs (216 atoms): 394 to 1,164 s each on 16 vCPUs (AMD EPYC, Intel Xeon).", "r²SCAN relaxation of the stack in our DFT code, 10 runs (216 atoms): 135 to 239 s each on 16 vCPUs (AMD EPYC, Intel Xeon).", "melt, quench and vibrations of the glass with PET-MAD, on its energy's gradient, 6 runs (101 atoms): 2,980 to 3,266 s each on 4 vCPUs (AMD EPYC).", "r²SCAN relaxation of the glass in our DFT code, 6 runs (101 atoms): 115 to 374 s each on 16 vCPUs (AMD EPYC, Intel Xeon).", "levels of the glass in our DFT code, once with HSE06 and twice with dielectric-dependent PBE0, 6 runs (101 atoms): 223 to 520 s each on 16 vCPUs (AMD EPYC, Intel Xeon)."]}